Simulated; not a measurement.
{"formula": "LiYF4", "space_group": "I4_1/a", "property": "elastic stiffness", "method": {"name": "r²SCAN, from the stresses under strains of about 1% with the atoms relaxed, at 0 K", "program": "dft", "known_error": "In our tests of r²SCAN on semiconductors and insulators without moments, the bulk modulus was typically 6% from the measured one (167 crystals), and the shear modulus 4%, mostly too high (57)."}, "notes": ["The constants are the independent ones, in Voigt's notation, with x along a and y in the plane of a and b.", "The first three moduli are a polycrystal's, as Hill's means of Reuss's and Voigt's bounds, and they give the sound speeds and the Debye temperature. The hydrostatic bulk modulus is a single crystal's, in the limit of zero pressure. The minimum conductivity is Cahill's estimate of what vibrations alone would carry in the same solid fully disordered, at high temperature, and isn't the crystal's.", "An elastically stable crystal can still have unstable vibrations.", "The remaining notes are on the crystal's structure and ground state.", "The gap of a halide in r²SCAN is typically 25 to 35% too narrow, by our tests."], "caution": "The crystal's structure or ground state is in some doubt; see the notes after the results.", "values": {"bulk_modulus_GPa": 87.4, "shear_modulus_GPa": 33.8, "young_modulus_GPa": 89.9, "poisson_ratio": 0.33, "elastically_stable": true, "elastic_constants_GPa": {"C11": 126, "C12": 57.2, "C13": 64.9, "C33": 171, "C44": 40.9, "C66": 23.5, "C16": 12.7}, "density_g_per_cm3": 4.0, "hydrostatic_bulk_modulus_GPa": 86.2, "bulk_modulus_bounds_GPa": [86.2, 88.6], "shear_modulus_bounds_GPa": [30.9, 36.8], "universal_anisotropy_index": 0.99, "bulk_over_shear_modulus": 2.58, "young_moduli_along_x_y_z_GPa": [78.1, 78.1, 125], "linear_compressibilities_along_x_y_z_per_TPa": [4.63, 4.63, 2.33], "longitudinal_sound_speed_km_per_s": 5.76, "transverse_sound_speed_km_per_s": 2.91, "mean_sound_speed_km_per_s": 3.26, "debye_temperature_K": 425, "minimum_lattice_thermal_conductivity_W_per_m_K": 1.2}, "measured": ["The measured bulk modulus is 81 GPa, from the elastic constants (assessed by Minisini et al., arXiv:cond-mat/0505300, 2005).", "The measured isotropic Poisson's ratio is 0.31, by Voigt's average, from the elastic constants (assessed by Minisini et al., arXiv:cond-mat/0505300, 2005).", "The measured elastic constants are C₁₁ = 121 GPa, C₁₂ = 60.9 GPa, C₁₃ = 52.6 GPa, C₃₃ = 156 GPa, C₄₄ = 40.6 GPa and C₆₆ = 17.7 GPa (quoted by Minisini et al., arXiv:cond-mat/0505300, 2005).", "Crystals usually soften as they warm, so a modulus that is measured at room temperature tends to lie below the true one at 0 K.", "Measured: C11 121 GPa (tetragonal, single crystal, 298 K).", "Measured: C11 121 GPa (single crystal).", "Measured: C11 121 GPa (ultrasonic).", "Measured: C12 60.9 GPa (tetragonal, single crystal, 298 K).", "Measured: C13 52.6 GPa (single crystal).", "Measured: C13 52.6 GPa (tetragonal, single crystal, 298 K).", "Measured: C33 156 GPa (tetragonal, single crystal, 298 K).", "Measured: C33 156 GPa (ultrasonic).", "Measured: C44 40.9 GPa (single crystal).", "Measured: C66 17.7 GPa (tetragonal, single crystal, 298 K).", "Measured: C66 17.7 GPa (ultrasonic).", "Measured: Poisson's ratio 0.33 (laser rod material).", "Measured: Poisson's ratio 0.33 (tetragonal).", "Measured: Young's modulus 76 GPa (laser rod material).", "Measured: Young's modulus 75.8 GPa (tetragonal).", "Measured: Young's modulus 92 GPa (Voigt average of ultrasonic elastic constants).", "Measured: bulk modulus 81 GPa.", "Measured: bulk modulus 81 GPa (Voigt average of ultrasonic elastic constants).", "Measured: density 3.99 g/cm³ (scheelite).", "Measured: density 3.99 g/cm³ (tetragonal, single crystal, undoped).", "Measured: density 3.98 g/cm³ (single crystal, 300 K).", "Measured: shear modulus 32 GPa."], "structure": {"origin_choice": 2, "cell": {"a": 5.158, "c": 10.73}, "sites": [["Li", "4a", 0, 0.25, 0.125], ["Y", "4b", 0, 0.25, 0.625], ["F", "16f", 0.1638, 0.0305, 0.794]], "relaxed_in": "r²SCAN", "starting_structure": "a calculated one from the Materials Project"}, "ground_state": {"method": "r²SCAN", "program": "dft", "energy_above_hull_meV_per_atom": 0, "magnetic_order": "none"}, "notes_on_the_results": {"notes": ["The remaining notes are on the crystal's structure and ground state.", "The crystal's relaxation began in space group C2/c with 12 atoms in the primitive cell, and ended within 0.03 Å of the higher symmetry of space group I4_1/a.", "Learned potentials relaxed some other structures of this formula and put them higher, and DFT didn't calculate them, so one may still be lower."]}, "run_times": {"this_property": ["r²SCAN relaxation in a fixed cell for the elastic constants, 9 runs (12 atoms, 128 k-points): from 5 s (1 step) to 13 s (4 steps) on 16 vCPUs (AMD EPYC), summing to 78 s."]}}